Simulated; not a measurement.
{"formula": "Cs3ZnH5", "space_group": "I4/mcm", "property": "spin–orbit splittings at the band edges", "method": {"name": "r²SCAN with spin–orbit coupling", "program": "dft", "known_error": "In our tests on 11 semiconductors with no atom heavier than tellurium, r²SCAN's split-off energies were typically 5% under the measured ones (in Carrier and Wei, arXiv:cond-mat/0403409), while its gaps are usually too narrow, and its spin splittings have had only one test against measurement (Sakano et al., arXiv:1205.3005)."}, "notes": ["The bands, and so the gap, were made self-consistent with spin–orbit coupling, with no atom moved.", "The crystal has an inversion, which with time reversal keeps every level twofold, so no band's spins are split.", "The remaining notes are on the crystal's structure and ground state.", "The gap in r²SCAN is typically 20 to 30% too narrow, by our tests."], "values": {"r²SCAN_gap_without_the_coupling_eV": 3.12, "r²SCAN_gap_with_the_coupling_eV": 3.12, "valence_top_at": "Γ", "conduction_bottom_at": "Γ", "valence_spin_splitting_meV": 0, "valence_spin_splitting_coefficient_α_eV_Å": 0, "conduction_spin_splitting_meV": 0, "conduction_spin_splitting_coefficient_α_eV_Å": 0}, "structure": {"cell": {"a": 8.246, "c": 12.206}, "sites": [["Cs", "4a", 0, 0, 0.25], ["Cs", "8h", 0.1781, 0.6781, 0], ["Zn", "4b", 0, 0.5, 0.25], ["H", "4c", 0, 0, 0], ["H", "16l", 0.1149, 0.6149, 0.3297]], "relaxed_in": "r²SCAN", "starting_structure": "a calculated one from the Materials Project"}, "ground_state": {"method": "r²SCAN", "program": "dft", "energy_above_hull_meV_per_atom": 0, "magnetic_order": "none"}, "notes_on_the_results": {"notes": ["Without the coupling, neither edge is a threefold level that lies clear of the other bands, so no split-off energy is given."]}, "run_times": {"this_property": ["r²SCAN+SOC single point with band energies (18 atoms, 3×3×3 k-mesh, with a search for the band edges over many further k-points): 11 s on 16 vCPUs (AMD EPYC)."]}}